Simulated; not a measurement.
{"formula": "SnO2", "space_group": "P4_2/mnm", "property": "relaxed structure and ground state", "method": {"name": "AM05", "program": "VASP 6.6.1", "in_general": "The crystal is relaxed with density functional theory in VASP, a plane-wave PAW code, using AM05, a GGA functional, with spin. DFT starts from a learned potential's guess (PET-MAD or PET-OMat) where that lies near the starting structure, and from the starting structure too where the guess goes far. A few collinear magnetic orders are tried wherever a moment survives, and the relaxation keeps the starting symmetry unless such an order lowers it. All this is at 0 K, for perfectly ordered crystals, without zero-point energy, spin–orbit coupling, a Hubbard U or long-range dispersion forces. VASP gives the energies, forces and stresses, and our own optimiser moves the atoms and the cell, with the stress corrected for the finite cutoff."}, "structure": {"cell": {"a": 4.776, "c": 3.207}, "sites": [["Sn", "2a", 0, 0, 0], ["O", "4f", 0.3064, 0.3064, 0]], "relaxed_in": "AM05", "starting_structure": "a measured one from the Crystallography Open Database", "before_relaxation": {"space_group": "P4_2/mnm", "cell": {"a": 4.737, "c": 3.186}, "sites": [["Sn", "2a", 0, 0, 0], ["O", "4f", 0.3056, 0.3056, 0]]}}, "values": {"volume_Å3_per_atom": 12.19, "density_g_per_cm3": 6.84, "band_gap_eV": 0.97, "least_direct_gap_eV": 0.97, "magnetic_order": "none"}, "measured": ["Measured at an unlisted temperature: a = 4.737 Å and c = 3.186 Å (Bolzan et al., Acta Crystallographica B, 1997; COD 2101853). The relaxed volume is 2.3% larger. In the measured cell, the relaxed fractional coordinates put every atom within 0.01 Å of its measured place."], "notes_on_the_results": {"notes": ["Relaxed SnO₂: space group P4_2/mnm, 6 atoms in the primitive cell, 12.19 Å³ per atom, 6.84 g/cm³", "Neighbours: Sn has 6 O at 2.07 Å [SnO₆ octahedron, angles 78 to 102°]. O has 3 Sn at 2.07 Å. The shortest Sn–Sn distance is 3.21 Å.", "Elemental O couldn't be calculated in AM05, so there is no formation energy.", "Magnetism: no moments survive from a start with parallel spins.", "Band gap (AM05): 0.97 eV, direct, at Γ."]}, "run_times": {"this_calculation": ["VASP, AM05 single point, 2 runs (6 atoms): 19 s (72 k-points, spin-polarised, light settings) and 20 s (300 k-points) on 16 vCPUs (AMD EPYC).", "The learned potential PET-OMat, finite-difference Hessian to precondition DFT's relaxation, 2 runs (6 atoms): 8 to 9 s each on 4 vCPUs (AMD EPYC).", "VASP, AM05 relaxation, 2 runs (6 atoms, 3 steps): 34 s (72 k-points) and 44 s (175 k-points) on 16 vCPUs (AMD EPYC).", "VASP, AM05 single point with band energies (6 atoms, 300 k-points, bands at 166 k-points): 41 s on 16 vCPUs (AMD EPYC).", "Together these used 43 vCPU-minutes."]}}